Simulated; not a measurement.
{"material": "amorphous Ge₀.₆Ba₀.₄O₁.₆ on 4H-SiC", "family": "amorphous insulators on GaN and silicon carbide", "design": {"channel": "4H-SiC", "host": "Ge", "guest": "Ba", "share": 0.4, "nitrogen": 0}, "what": "one periodic stack of amorphous Ge₀.₆Ba₀.₄O₁.₆ and 4H-SiC(0001), with two interfaces", "formula": "Ba15C120Ge23H24O73Si120", "method": "Quenched from the melt with the learned potential PET-MAD, and partly relaxed in r²SCAN with the channel's inner planes held. The barriers use this stack's line-up, HSE06 edges for the channel, and dielectric-dependent PBE0 edges for the vibrating glass. The channel is two mirrored halves, whose backs are capped with hydrogen and face each other across a gap.", "check_against_measurements": {"summary": "Barriers for holes were compared with 18 photoemission values from three groups, mostly of simple oxides on GaN. A change of insulator within one group's values was 0.63 eV off, against 1.03 eV for predicting no change, but among the metal oxides alone it was hardly better than predicting no change. Barriers for electrons failed the same check (1.6 eV off, no better than no change), and oxynitrides, the interface's own dipole and the other properties are unchecked.", "properties": {"barrier for holes": {"bar": "missed, with an error in a change of 0.63 eV, where 0.5 was allowed and predicting no change gives 1.03", "least_change_taken_as_resolved": "0.65 eV"}}, "failed": {"barrier for electrons": "an error in a change of 1.63 eV, against a bar of 0.50 and 1.60 for predicting no change"}}, "known_limit": "Against 12 measured cases on GaN and SiC, ten of this method's conduction edges were within about 0.8 eV, as often high as low. MgO's was about 3 eV too low, and that of an oxide of Al and Ti 1.5 eV too high. So a change in the barrier for electrons between insulators was no better than predicting none.", "caveats": ["By our own rule, a cell is partly crystallised if its cations' strongest Bragg peak is over half a perfect crystal's. Glassy ones have 0.15 to 0.4 of it, and some lie between.", "The hybrid's gaps of these glasses can miss those of real films by about 2 eV either way. Silica's is 9.9 eV against a measured 8.9 (Afanas'ev and Stesmans, 2000), and MgO's barriers on GaN are 2.3 eV for holes and 0.1 for electrons, against a measured 1.2 and 2.8 (Supardan and colleagues, 2019)."], "quench_ps": 13.8, "partly_crystallised": false, "strongest_bragg_peak_of_the_cations": 0.327, "barriers_ev": {"electrons": 0.517, "holes": 2.404}, "r2scan_gap_at_one_k_point_ev": 3.004, "largest_force_left_ev_angstrom": 0.327, "structure_from_learned_potential": {"lattice_angstrom": [[9.228, 5.328, 0.0], [-9.228, 5.328, 0.0], [0.0, 0.0, 48.42]], "sites_fractional": [["Si", 0.9997, 0.5001, 0.5653], ["Si", 0.1689, 0.8343, 0.5683], ["Si", 0.998, 0.0014, 0.5649], ["Si", 0.1643, 0.3328, 0.5636], ["Si", 0.3362, 0.6634, 0.5673], ["Si", 0.3246, 0.1666, 0.5667], ["Si", 0.5015, 0.4992, 0.5643], ["Si", 0.6715, 0.8417, 0.5666], ["Si", 0.4968, 0.0058, 0.5686], ["Si", 0.6654, 0.3324, 0.5642], ["Si", 0.8334, 0.6678, 0.5647], ["Si", 0.83, 0.167, 0.5647], ["C", 0.1696, 0.6662, 0.5544], ["C", 0.3305, 0.0024, 0.5538], ["C", 0.1628, 0.166, 0.5518], ["C", 0.3346, 0.5001, 0.5524], ["C", 0.4994, 0.8353, 0.5551], ["C", 0.497, 0.3306, 0.553], ["C", 0.6672, 0.6702, 0.5533], ["C", 0.834, 0.0028, 0.5518], ["C", 0.6644, 0.1667, 0.5525], ["C", 0.8333, 0.501, 0.5521], ["C", 0.0007, 0.8345, 0.5536], ["C", 0.9978, 0.3343, 0.5524], ["Si", 0.1678, 0.667, 0.5146], ["Si", 0.3328, 0.0004, 0.5148], ["Si", 0.166, 0.1659, 0.5134], ["Si", 0.3337, 0.5007, 0.5136], ["Si", 0.4995, 0.8338, 0.515], ["Si", 0.499, 0.332, 0.5138], ["Si", 0.6669, 0.6678, 0.514], ["Si", 0.8333, 0.0003, 0.5135], ["Si", 0.6657, 0.1661, 0.5139], ["Si", 0.8335, 0.5001, 0.5135], ["Si", 0.0006, 0.8338, 0.5143], ["Si", 0.9993, 0.3335, 0.5136], ["C", 0.1667, 0.5, 0.5011], ["C", 0.3333, 0.8333, 0.5011], ["C", 0.1667, 1.0, 0.5011], ["C", 0.3333, 0.3333, 0.5011], ["C", 0.5, 0.6667, 0.5011], ["C", 0.5, 0.1667, 0.5011], ["C", 0.6667, 0.5, 0.5011], ["C", 0.8333, 0.8333, 0.5011], ["C", 0.6667, 1.0, 0.5011], ["C", 0.8333, 0.3333, 0.5011], ["C", 0.0, 0.6667, 0.5011], ["C", 0.0, 0.1667, 0.5011], ["Si", 0.1667, 0.5, 0.462], ["Si", 0.3333, 0.8333, 0.462], ["Si", 0.1667, 1.0, 0.462], ["Si", 0.3333, 0.3333, 0.462], ["Si", 0.5, 0.6667, 0.462], ["Si", 0.5, 0.1667, 0.462], ["Si", 0.6667, 0.5, 0.462], ["Si", 0.8333, 0.8333, 0.462], ["Si", 0.6667, 1.0, 0.462], ["Si", 0.8333, 0.3333, 0.462], ["Si", 0.0, 0.6667, 0.462], ["Si", 0.0, 0.1667, 0.462], ["C", 0.1667, 0.6667, 0.4489], ["C", 0.3333, 0.0, 0.4489], ["C", 0.1667, 0.1667, 0.4489], ["C", 0.3333, 0.5, 0.4489], ["C", 0.5, 0.8333, 0.4489], ["C", 0.5, 0.3333, 0.4489], ["C", 0.6667, 0.6667, 0.4489], ["C", 0.8333, 0.0, 0.4489], ["C", 0.6667, 0.1667, 0.4489], ["C", 0.8333, 0.5, 0.4489], ["C", 0.0, 0.8333, 0.4489], ["C", 0.0, 0.3333, 0.4489], ["Si", 0.1667, 0.6667, 0.41], ["Si", 0.3333, 0.0, 0.41], ["Si", 0.1667, 0.1667, 0.41], ["Si", 0.3333, 0.5, 0.41], ["Si", 0.5, 0.8333, 0.41], ["Si", 0.5, 0.3333, 0.41], ["Si", 0.6667, 0.6667, 0.41], ["Si", 0.8333, 0.0, 0.41], ["Si", 0.6667, 0.1667, 0.41], ["Si", 0.8333, 0.5, 0.41], ["Si", 0.0, 0.8333, 0.41], ["Si", 0.0, 0.3333, 0.41], ["C", 1.0, 0.5, 0.3971], ["C", 0.1667, 0.8333, 0.3971], ["C", 0.0, 0.0, 0.3971], ["C", 0.1667, 0.3333, 0.3971], ["C", 0.3333, 0.6667, 0.3971], ["C", 0.3333, 0.1667, 0.3971], ["C", 0.5, 0.5, 0.3971], ["C", 0.6667, 0.8333, 0.3971], ["C", 0.5, 1.0, 0.3971], ["C", 0.6667, 0.3333, 0.3971], ["C", 0.8333, 0.6667, 0.3971], ["C", 0.8333, 0.1667, 0.3971], ["Si", 1.0, 0.5, 0.358], ["Si", 0.1667, 0.8333, 0.358], ["Si", 0.0, 0.0, 0.358], ["Si", 0.1667, 0.3333, 0.358], ["Si", 0.3333, 0.6667, 0.358], ["Si", 0.3333, 0.1667, 0.358], ["Si", 0.5, 0.5, 0.358], ["Si", 0.6667, 0.8333, 0.358], ["Si", 0.5, 1.0, 0.358], ["Si", 0.6667, 0.3333, 0.358], ["Si", 0.8333, 0.6667, 0.358], ["Si", 0.8333, 0.1667, 0.358], ["C", 0.1667, 0.6667, 0.3449], ["C", 0.3333, 0.0, 0.3449], ["C", 0.1667, 0.1667, 0.3449], ["C", 0.3333, 0.5, 0.3449], ["C", 0.5, 0.8333, 0.3449], ["C", 0.5, 0.3333, 0.3449], ["C", 0.6667, 0.6667, 0.3449], ["C", 0.8333, 0.0, 0.3449], ["C", 0.6667, 0.1667, 0.3449], ["C", 0.8333, 0.5, 0.3449], ["C", 0.0, 0.8333, 0.3449], ["C", 0.0, 0.3333, 0.3449], ["H", 0.1667, 0.6667, 0.3228], ["H", 0.3333, 0.0, 0.3228], ["H", 0.1667, 0.1667, 0.3228], ["H", 0.3333, 0.5, 0.3228], ["H", 0.5, 0.8333, 0.3228], ["H", 0.5, 0.3333, 0.3228], ["H", 0.6667, 0.6667, 0.3228], ["H", 0.8333, 0.0, 0.3228], ["H", 0.6667, 0.1667, 0.3228], ["H", 0.8333, 0.5, 0.3228], ["H", 0.0, 0.8333, 0.3228], ["H", 0.0, 0.3333, 0.3228], ["Si", 0.9998, 0.5034, 0.9989], ["Si", 0.1663, 0.8328, 0.9996], ["Si", 0.0025, 0.002, 0.9998], ["Si", 0.168, 0.3339, 0.0004], ["Si", 0.3362, 0.6673, 0.0], ["Si", 0.3322, 0.1667, 0.9997], ["Si", 0.5007, 0.499, 0.0005], ["Si", 0.6671, 0.833, 0.0001], ["Si", 0.5016, 0.001, 0.0007], ["Si", 0.6679, 0.3316, 0.9998], ["Si", 0.8325, 0.6668, 0.0011], ["Si", 0.8337, 0.1674, 0.9998], ["C", 0.1686, 0.6671, 0.0125], ["C", 0.3331, 0.9999, 0.0122], ["C", 0.1674, 0.1674, 0.0137], ["C", 0.3344, 0.5003, 0.0132], ["C", 0.5012, 0.8342, 0.0132], ["C", 0.5008, 0.3324, 0.0123], ["C", 0.6661, 0.6666, 0.0134], ["C", 0.8342, 0.0001, 0.0122], ["C", 0.6678, 0.1667, 0.0137], ["C", 0.8327, 0.4991, 0.0131], ["C", 0.001, 0.8347, 0.0131], ["C", 0.0005, 0.3357, 0.0119], ["Si", 0.1669, 0.6666, 0.0517], ["Si", 0.3329, 0.9998, 0.0517], ["Si", 0.1668, 0.1667, 0.0522], ["Si", 0.3334, 0.5001, 0.0521], ["Si", 0.5002, 0.8335, 0.0521], ["Si", 0.5001, 0.3332, 0.0518], ["Si", 0.6665, 0.6667, 0.0522], ["Si", 0.8334, 0.9999, 0.0517], ["Si", 0.667, 0.1668, 0.0522], ["Si", 0.8332, 0.4995, 0.052], ["Si", 0.0004, 0.8339, 0.052], ["Si", 0.9999, 0.3341, 0.0516], ["C", 0.1667, 0.5, 0.0649], ["C", 0.3333, 0.8333, 0.0649], ["C", 0.1667, 1.0, 0.0649], ["C", 0.3333, 0.3333, 0.0649], ["C", 0.5, 0.6667, 0.0649], ["C", 0.5, 0.1667, 0.0649], ["C", 0.6667, 0.5, 0.0649], ["C", 0.8333, 0.8333, 0.0649], ["C", 0.6667, 1.0, 0.0649], ["C", 0.8333, 0.3333, 0.0649], ["C", 0.0, 0.6667, 0.0649], ["C", 0.0, 0.1667, 0.0649], ["Si", 0.1667, 0.5, 0.104], ["Si", 0.3333, 0.8333, 0.104], ["Si", 0.1667, 1.0, 0.104], ["Si", 0.3333, 0.3333, 0.104], ["Si", 0.5, 0.6667, 0.104], ["Si", 0.5, 0.1667, 0.104], ["Si", 0.6667, 0.5, 0.104], ["Si", 0.8333, 0.8333, 0.104], ["Si", 0.6667, 1.0, 0.104], ["Si", 0.8333, 0.3333, 0.104], ["Si", 0.0, 0.6667, 0.104], ["Si", 0.0, 0.1667, 0.104], ["C", 0.1667, 0.6667, 0.117], ["C", 0.3333, 0.0, 0.117], ["C", 0.1667, 0.1667, 0.117], ["C", 0.3333, 0.5, 0.117], ["C", 0.5, 0.8333, 0.117], ["C", 0.5, 0.3333, 0.117], ["C", 0.6667, 0.6667, 0.117], ["C", 0.8333, 0.0, 0.117], ["C", 0.6667, 0.1667, 0.117], ["C", 0.8333, 0.5, 0.117], ["C", 0.0, 0.8333, 0.117], ["C", 0.0, 0.3333, 0.117], ["Si", 0.1667, 0.6667, 0.156], ["Si", 0.3333, 0.0, 0.156], ["Si", 0.1667, 0.1667, 0.156], ["Si", 0.3333, 0.5, 0.156], ["Si", 0.5, 0.8333, 0.156], ["Si", 0.5, 0.3333, 0.156], ["Si", 0.6667, 0.6667, 0.156], ["Si", 0.8333, 0.0, 0.156], ["Si", 0.6667, 0.1667, 0.156], ["Si", 0.8333, 0.5, 0.156], ["Si", 0.0, 0.8333, 0.156], ["Si", 0.0, 0.3333, 0.156], ["C", 1.0, 0.5, 0.1689], ["C", 0.1667, 0.8333, 0.1689], ["C", 0.0, 0.0, 0.1689], ["C", 0.1667, 0.3333, 0.1689], ["C", 0.3333, 0.6667, 0.1689], ["C", 0.3333, 0.1667, 0.1689], ["C", 0.5, 0.5, 0.1689], ["C", 0.6667, 0.8333, 0.1689], ["C", 0.5, 1.0, 0.1689], ["C", 0.6667, 0.3333, 0.1689], ["C", 0.8333, 0.6667, 0.1689], ["C", 0.8333, 0.1667, 0.1689], ["Si", 1.0, 0.5, 0.208], ["Si", 0.1667, 0.8333, 0.208], ["Si", 0.0, 0.0, 0.208], ["Si", 0.1667, 0.3333, 0.208], ["Si", 0.3333, 0.6667, 0.208], ["Si", 0.3333, 0.1667, 0.208], ["Si", 0.5, 0.5, 0.208], ["Si", 0.6667, 0.8333, 0.208], ["Si", 0.5, 1.0, 0.208], ["Si", 0.6667, 0.3333, 0.208], ["Si", 0.8333, 0.6667, 0.208], ["Si", 0.8333, 0.1667, 0.208], ["C", 0.1667, 0.6667, 0.221], ["C", 0.3333, 0.0, 0.221], ["C", 0.1667, 0.1667, 0.221], ["C", 0.3333, 0.5, 0.221], ["C", 0.5, 0.8333, 0.221], ["C", 0.5, 0.3333, 0.221], ["C", 0.6667, 0.6667, 0.221], ["C", 0.8333, 0.0, 0.221], ["C", 0.6667, 0.1667, 0.221], ["C", 0.8333, 0.5, 0.221], ["C", 0.0, 0.8333, 0.221], ["C", 0.0, 0.3333, 0.221], ["H", 0.1667, 0.6667, 0.2431], ["H", 0.3333, 0.0, 0.2431], ["H", 0.1667, 0.1667, 0.2431], ["H", 0.3333, 0.5, 0.2431], ["H", 0.5, 0.8333, 0.2431], ["H", 0.5, 0.3333, 0.2431], ["H", 0.6667, 0.6667, 0.2431], ["H", 0.8333, 0.0, 0.2431], ["H", 0.6667, 0.1667, 0.2431], ["H", 0.8333, 0.5, 0.2431], ["H", 0.0, 0.8333, 0.2431], ["H", 0.0, 0.3333, 0.2431], ["O", 0.0802, 0.6969, 0.7839], ["O", 0.4194, 0.1795, 0.8485], ["Ba", 0.02, 0.8217, 0.6394], ["Ba", 0.0203, 0.3387, 0.7414], ["O", 0.072, 0.6814, 0.7247], ["Ba", 0.2331, 0.0818, 0.7794], ["O", 0.1702, 0.3249, 0.9667], ["Ge", 0.4457, 0.1288, 0.7238], ["O", 0.5495, 0.307, 0.7974], ["O", 0.193, 0.1002, 0.6492], ["O", 0.4377, 0.7178, 0.6945], ["Ge", 0.1702, 0.1031, 0.6864], ["O", 0.76, 0.937, 0.6488], ["O", 0.6751, 0.3462, 0.5986], ["O", 0.9831, 0.0645, 0.6917], ["O", 0.9959, 0.522, 0.9652], ["O", 0.8323, 0.6531, 0.5991], ["O", 0.5119, 0.482, 0.6972], ["O", 0.5119, 0.0116, 0.9667], ["Ge", 0.2114, 0.7358, 0.8103], ["O", 0.0965, 0.6156, 0.8361], ["O", 0.8378, 0.6682, 0.9677], ["O", 0.563, 0.0621, 0.8138], ["O", 0.8029, 0.2857, 0.7841], ["O", 0.2964, 0.5176, 0.8563], ["Ba", 0.4894, 0.2377, 0.6409], ["O", 0.2581, 0.9169, 0.8196], ["Ba", 0.8062, 0.5374, 0.8143], ["Ba", 0.0909, 0.8282, 0.8755], ["Ge", 0.1694, 0.1729, 0.951], ["O", 0.6562, 0.1224, 0.9169], ["O", 0.4935, 0.6579, 0.9168], ["O", 0.982, 0.4931, 0.5999], ["Ba", 0.4721, 0.7814, 0.749], ["O", 0.3589, 0.1384, 0.6912], ["O", 0.3469, 0.9286, 0.7213], ["O", 0.4176, 0.9117, 0.8645], ["Ge", 0.8467, 0.0335, 0.6178], ["Ge", 0.5385, 0.6478, 0.6829], ["O", 0.9718, 0.9632, 0.8063], ["O", 0.0003, 0.1769, 0.6373], ["O", 0.6661, 0.3147, 0.9658], ["Ge", 0.4281, 0.0239, 0.8388], ["O", 0.0946, 0.9099, 0.6938], ["Ba", 0.5384, 0.7361, 0.8353], ["Ba", 0.0175, 0.2472, 0.8206], ["O", 0.6987, 0.8679, 0.5999], ["O", 0.2767, 0.2818, 0.8113], ["Ge", 0.6673, 0.1632, 0.9507], ["Ge", 0.9879, 0.708, 0.7549], ["Ba", 0.9, 0.1354, 0.8966], ["Ge", 0.3636, 0.381, 0.7214], ["Ge", 0.1919, 0.8201, 0.7008], ["O", 0.9954, 0.0138, 0.5998], ["Ge", 0.9005, 0.9262, 0.8415], ["Ge", 0.4044, 0.5323, 0.6206], ["Ba", 0.7801, 0.5178, 0.704], ["O", 0.8219, 0.1667, 0.9659], ["Ge", 0.6178, 0.1905, 0.7865], ["O", 0.1676, 0.828, 0.601], ["Ba", 0.0658, 0.44, 0.6534], ["O", 0.1669, 0.3372, 0.597], ["O", 0.4965, 0.0239, 0.6011], ["O", 0.6562, 0.819, 0.9661], ["O", 0.8177, 0.5625, 0.7556], ["O", 0.2102, 0.2767, 0.7007], ["O", 0.1694, 0.192, 0.9164], ["O", 0.1917, 0.7402, 0.6698], ["O", 0.9771, 0.7054, 0.9174], ["O", 0.1543, 0.8206, 0.9656], ["O", 0.1819, 0.6495, 0.8927], ["Ba", 0.4601, 0.8687, 0.6426], ["O", 0.9954, 0.3588, 0.8661], ["O", 0.5021, 0.5061, 0.9665], ["O", 0.8346, 0.5078, 0.648], ["O", 0.3454, 0.6421, 0.6025], ["O", 0.8246, 0.1617, 0.5984], ["O", 0.7032, 0.8255, 0.7735], ["O", 0.2959, 0.3803, 0.6412], ["O", 0.5514, 0.4823, 0.841], ["O", 0.5269, 0.6452, 0.646], ["O", 0.4981, 0.0884, 0.7589], ["O", 0.7765, 0.9861, 0.8446], ["Ge", 0.8068, 0.9478, 0.6841], ["O", 0.6448, 0.1368, 0.6578], ["Ge", 0.8275, 0.4962, 0.6129], ["Ge", 0.4409, 0.3208, 0.8249], ["O", 0.5066, 0.4926, 0.5984], ["O", 0.3514, 0.7186, 0.7983], ["O", 0.7302, 0.7581, 0.6906], ["O", 0.3196, 0.483, 0.7418], ["O", 0.4071, 0.2621, 0.7396], ["Ge", 0.5083, 0.6601, 0.9516], ["Ba", 0.3931, 0.8504, 0.9176], ["Ba", 0.3927, 0.4072, 0.8904], ["O", 0.8437, 0.7443, 0.8458], ["O", 0.3198, 0.167, 0.9658], ["O", 0.0158, 0.0192, 0.9659], ["O", 0.7113, 0.0139, 0.7037], ["O", 0.8939, 0.3291, 0.6941], ["Ge", 0.7239, 0.1755, 0.6897], ["O", 0.993, 0.8749, 0.7539], ["Ge", 0.1689, 0.2084, 0.6221], ["O", 0.0439, 0.0457, 0.8621], ["Ge", 0.8849, 0.9387, 0.7734], ["Ge", 0.1472, 0.5323, 0.8661], ["Ge", 0.9883, 0.6739, 0.9506], ["O", 0.3006, 0.1788, 0.6003], ["O", 0.6261, 0.2305, 0.7117], ["O", 0.9814, 0.1189, 0.7634], ["O", 0.3562, 0.6704, 0.966]]}, "structure_after_r2scan": {"lattice_angstrom": [[9.228, 5.328, 0.0], [-9.228, 5.328, 0.0], [0.0, 0.0, 48.42]], "sites_fractional": [["Si", 0.9991, 0.4991, 0.5653], ["Si", 0.1686, 0.833, 0.5686], ["Si", 0.9979, 0.0003, 0.5649], ["Si", 0.1643, 0.3321, 0.564], ["Si", 0.3357, 0.6621, 0.5674], ["Si", 0.3246, 0.1655, 0.5668], ["Si", 0.5015, 0.4981, 0.5643], ["Si", 0.6709, 0.8407, 0.5668], ["Si", 0.4966, 0.0049, 0.5687], ["Si", 0.6649, 0.3314, 0.5642], ["Si", 0.833, 0.6671, 0.5648], ["Si", 0.8302, 0.1662, 0.5651], ["C", 0.1691, 0.6652, 0.5546], ["C", 0.3303, 0.0013, 0.554], ["C", 0.1628, 0.1654, 0.552], ["C", 0.3343, 0.499, 0.5526], ["C", 0.4989, 0.8344, 0.5553], ["C", 0.4969, 0.3297, 0.553], ["C", 0.6669, 0.6695, 0.5534], ["C", 0.8338, 0.0019, 0.552], ["C", 0.6646, 0.1659, 0.5528], ["C", 0.8328, 0.5002, 0.5522], ["C", 0.0006, 0.8336, 0.5537], ["C", 0.998, 0.3336, 0.5526], ["Si", 0.1678, 0.6667, 0.5147], ["Si", 0.3327, 0.0003, 0.5149], ["Si", 0.1659, 0.1658, 0.5135], ["Si", 0.3336, 0.5004, 0.5137], ["Si", 0.4994, 0.8335, 0.5151], ["Si", 0.4989, 0.3317, 0.5139], ["Si", 0.6668, 0.6678, 0.5141], ["Si", 0.8333, 0.0002, 0.5136], ["Si", 0.6658, 0.166, 0.514], ["Si", 0.8335, 0.5, 0.5135], ["Si", 0.0006, 0.8337, 0.5143], ["Si", 0.9993, 0.3333, 0.5137], ["C", 0.1667, 0.5, 0.5011], ["C", 0.3333, 0.8333, 0.5011], ["C", 0.1667, 1.0, 0.5011], ["C", 0.3333, 0.3333, 0.5011], ["C", 0.5, 0.6667, 0.5011], ["C", 0.5, 0.1667, 0.5011], ["C", 0.6667, 0.5, 0.5011], ["C", 0.8333, 0.8333, 0.5011], ["C", 0.6667, 1.0, 0.5011], ["C", 0.8333, 0.3333, 0.5011], ["C", 0.0, 0.6667, 0.5011], ["C", 0.0, 0.1667, 0.5011], ["Si", 0.1667, 0.5, 0.462], ["Si", 0.3333, 0.8333, 0.462], ["Si", 0.1667, 1.0, 0.462], ["Si", 0.3333, 0.3333, 0.462], ["Si", 0.5, 0.6667, 0.462], ["Si", 0.5, 0.1667, 0.462], ["Si", 0.6667, 0.5, 0.462], ["Si", 0.8333, 0.8333, 0.462], ["Si", 0.6667, 1.0, 0.462], ["Si", 0.8333, 0.3333, 0.462], ["Si", 0.0, 0.6667, 0.462], ["Si", 0.0, 0.1667, 0.462], ["C", 0.1667, 0.6667, 0.4489], ["C", 0.3333, 0.0, 0.4489], ["C", 0.1667, 0.1667, 0.4489], ["C", 0.3333, 0.5, 0.4489], ["C", 0.5, 0.8333, 0.4489], ["C", 0.5, 0.3333, 0.4489], ["C", 0.6667, 0.6667, 0.4489], ["C", 0.8333, 0.0, 0.4489], ["C", 0.6667, 0.1667, 0.4489], ["C", 0.8333, 0.5, 0.4489], ["C", 0.0, 0.8333, 0.4489], ["C", 0.0, 0.3333, 0.4489], ["Si", 0.1667, 0.6667, 0.41], ["Si", 0.3333, 0.0, 0.41], ["Si", 0.1667, 0.1667, 0.41], ["Si", 0.3333, 0.5, 0.41], ["Si", 0.5, 0.8333, 0.41], ["Si", 0.5, 0.3333, 0.41], ["Si", 0.6667, 0.6667, 0.41], ["Si", 0.8333, 0.0, 0.41], ["Si", 0.6667, 0.1667, 0.41], ["Si", 0.8333, 0.5, 0.41], ["Si", 0.0, 0.8333, 0.41], ["Si", 0.0, 0.3333, 0.41], ["C", 1.0, 0.5, 0.3971], ["C", 0.1667, 0.8333, 0.3971], ["C", 0.0, 0.0, 0.3971], ["C", 0.1667, 0.3333, 0.3971], ["C", 0.3333, 0.6667, 0.3971], ["C", 0.3333, 0.1667, 0.3971], ["C", 0.5, 0.5, 0.3971], ["C", 0.6667, 0.8333, 0.3971], ["C", 0.5, 1.0, 0.3971], ["C", 0.6667, 0.3333, 0.3971], ["C", 0.8333, 0.6667, 0.3971], ["C", 0.8333, 0.1667, 0.3971], ["Si", 1.0, 0.5, 0.358], ["Si", 0.1667, 0.8333, 0.358], ["Si", 0.0, 0.0, 0.358], ["Si", 0.1667, 0.3333, 0.358], ["Si", 0.3333, 0.6667, 0.358], ["Si", 0.3333, 0.1667, 0.358], ["Si", 0.5, 0.5, 0.358], ["Si", 0.6667, 0.8333, 0.358], ["Si", 0.5, 1.0, 0.358], ["Si", 0.6667, 0.3333, 0.358], ["Si", 0.8333, 0.6667, 0.358], ["Si", 0.8333, 0.1667, 0.358], ["C", 0.1667, 0.6667, 0.3449], ["C", 0.3333, 0.0, 0.3449], ["C", 0.1667, 0.1667, 0.3449], ["C", 0.3333, 0.5, 0.3449], ["C", 0.5, 0.8333, 0.3449], ["C", 0.5, 0.3333, 0.3449], ["C", 0.6667, 0.6667, 0.3449], ["C", 0.8333, 0.0, 0.3449], ["C", 0.6667, 0.1667, 0.3449], ["C", 0.8333, 0.5, 0.3449], ["C", 0.0, 0.8333, 0.3449], ["C", 0.0, 0.3333, 0.3449], ["H", 0.1667, 0.6667, 0.3228], ["H", 0.3333, 0.0, 0.3228], ["H", 0.1667, 0.1667, 0.3228], ["H", 0.3333, 0.5, 0.3228], ["H", 0.5, 0.8333, 0.3228], ["H", 0.5, 0.3333, 0.3228], ["H", 0.6667, 0.6667, 0.3228], ["H", 0.8333, 0.0, 0.3228], ["H", 0.6667, 0.1667, 0.3228], ["H", 0.8333, 0.5, 0.3228], ["H", 0.0, 0.8333, 0.3228], ["H", 0.0, 0.3333, 0.3228], ["Si", 0.9997, 0.5032, 0.9986], ["Si", 0.1665, 0.8324, 0.9996], ["Si", 0.0015, 0.0002, 0.0002], ["Si", 0.1675, 0.3327, 0.0003], ["Si", 0.3361, 0.6665, 0.0], ["Si", 0.3323, 0.1658, 1.0], ["Si", 0.5006, 0.4975, 0.0007], ["Si", 0.6672, 0.8326, 0.0004], ["Si", 0.5012, 0.9998, 0.0007], ["Si", 0.6675, 0.331, 0.9997], ["Si", 0.8329, 0.6662, 0.0007], ["Si", 0.8336, 0.1667, 0.9999], ["C", 0.1686, 0.6664, 0.0123], ["C", 0.3333, 0.9993, 0.0123], ["C", 0.1671, 0.1665, 0.0137], ["C", 0.334, 0.4992, 0.0131], ["C", 0.5009, 0.8335, 0.0132], ["C", 0.5008, 0.3316, 0.0124], ["C", 0.6664, 0.6658, 0.0133], ["C", 0.8341, 0.9998, 0.0123], ["C", 0.6676, 0.166, 0.0136], ["C", 0.8325, 0.4986, 0.0129], ["C", 0.0007, 0.8336, 0.0131], ["C", 0.0006, 0.3355, 0.0117], ["Si", 0.167, 0.6664, 0.0516], ["Si", 0.3329, 0.9996, 0.0517], ["Si", 0.1667, 0.1665, 0.0522], ["Si", 0.3332, 0.4998, 0.052], ["Si", 0.5, 0.8334, 0.0521], ["Si", 0.5002, 0.333, 0.0518], ["Si", 0.6667, 0.6665, 0.0521], ["Si", 0.8332, 0.9997, 0.0518], ["Si", 0.667, 0.1667, 0.0521], ["Si", 0.8331, 0.4993, 0.0518], ["Si", 0.0003, 0.8336, 0.0519], ["Si", 1.0, 0.3341, 0.0514], ["C", 0.1667, 0.5, 0.0649], ["C", 0.3333, 0.8333, 0.0649], ["C", 0.1667, 1.0, 0.0649], ["C", 0.3333, 0.3333, 0.0649], ["C", 0.5, 0.6667, 0.0649], ["C", 0.5, 0.1667, 0.0649], ["C", 0.6667, 0.5, 0.0649], ["C", 0.8333, 0.8333, 0.0649], ["C", 0.6667, 1.0, 0.0649], ["C", 0.8333, 0.3333, 0.0649], ["C", 0.0, 0.6667, 0.0649], ["C", 0.0, 0.1667, 0.0649], ["Si", 0.1667, 0.5, 0.104], ["Si", 0.3333, 0.8333, 0.104], ["Si", 0.1667, 1.0, 0.104], ["Si", 0.3333, 0.3333, 0.104], ["Si", 0.5, 0.6667, 0.104], ["Si", 0.5, 0.1667, 0.104], ["Si", 0.6667, 0.5, 0.104], ["Si", 0.8333, 0.8333, 0.104], ["Si", 0.6667, 1.0, 0.104], ["Si", 0.8333, 0.3333, 0.104], ["Si", 0.0, 0.6667, 0.104], ["Si", 0.0, 0.1667, 0.104], ["C", 0.1667, 0.6667, 0.117], ["C", 0.3333, 0.0, 0.117], ["C", 0.1667, 0.1667, 0.117], ["C", 0.3333, 0.5, 0.117], ["C", 0.5, 0.8333, 0.117], ["C", 0.5, 0.3333, 0.117], ["C", 0.6667, 0.6667, 0.117], ["C", 0.8333, 0.0, 0.117], ["C", 0.6667, 0.1667, 0.117], ["C", 0.8333, 0.5, 0.117], ["C", 0.0, 0.8333, 0.117], ["C", 0.0, 0.3333, 0.117], ["Si", 0.1667, 0.6667, 0.156], ["Si", 0.3333, 0.0, 0.156], ["Si", 0.1667, 0.1667, 0.156], ["Si", 0.3333, 0.5, 0.156], ["Si", 0.5, 0.8333, 0.156], ["Si", 0.5, 0.3333, 0.156], ["Si", 0.6667, 0.6667, 0.156], ["Si", 0.8333, 0.0, 0.156], ["Si", 0.6667, 0.1667, 0.156], ["Si", 0.8333, 0.5, 0.156], ["Si", 0.0, 0.8333, 0.156], ["Si", 0.0, 0.3333, 0.156], ["C", 1.0, 0.5, 0.1689], ["C", 0.1667, 0.8333, 0.1689], ["C", 0.0, 0.0, 0.1689], ["C", 0.1667, 0.3333, 0.1689], ["C", 0.3333, 0.6667, 0.1689], ["C", 0.3333, 0.1667, 0.1689], ["C", 0.5, 0.5, 0.1689], ["C", 0.6667, 0.8333, 0.1689], ["C", 0.5, 1.0, 0.1689], ["C", 0.6667, 0.3333, 0.1689], ["C", 0.8333, 0.6667, 0.1689], ["C", 0.8333, 0.1667, 0.1689], ["Si", 1.0, 0.5, 0.208], ["Si", 0.1667, 0.8333, 0.208], ["Si", 0.0, 0.0, 0.208], ["Si", 0.1667, 0.3333, 0.208], ["Si", 0.3333, 0.6667, 0.208], ["Si", 0.3333, 0.1667, 0.208], ["Si", 0.5, 0.5, 0.208], ["Si", 0.6667, 0.8333, 0.208], ["Si", 0.5, 1.0, 0.208], ["Si", 0.6667, 0.3333, 0.208], ["Si", 0.8333, 0.6667, 0.208], ["Si", 0.8333, 0.1667, 0.208], ["C", 0.1667, 0.6667, 0.221], ["C", 0.3333, 0.0, 0.221], ["C", 0.1667, 0.1667, 0.221], ["C", 0.3333, 0.5, 0.221], ["C", 0.5, 0.8333, 0.221], ["C", 0.5, 0.3333, 0.221], ["C", 0.6667, 0.6667, 0.221], ["C", 0.8333, 0.0, 0.221], ["C", 0.6667, 0.1667, 0.221], ["C", 0.8333, 0.5, 0.221], ["C", 0.0, 0.8333, 0.221], ["C", 0.0, 0.3333, 0.221], ["H", 0.1667, 0.6667, 0.2431], ["H", 0.3333, 0.0, 0.2431], ["H", 0.1667, 0.1667, 0.2431], ["H", 0.3333, 0.5, 0.2431], ["H", 0.5, 0.8333, 0.2431], ["H", 0.5, 0.3333, 0.2431], ["H", 0.6667, 0.6667, 0.2431], ["H", 0.8333, 0.0, 0.2431], ["H", 0.6667, 0.1667, 0.2431], ["H", 0.8333, 0.5, 0.2431], ["H", 0.0, 0.8333, 0.2431], ["H", 0.0, 0.3333, 0.2431], ["O", 0.0923, 0.6598, 0.785], ["O", 0.444, 0.1384, 0.8509], ["Ba", 0.0188, 0.8173, 0.6396], ["Ba", 0.031, 0.3311, 0.7405], ["O", 0.0794, 0.6748, 0.7261], ["Ba", 0.2632, 0.0844, 0.7812], ["O", 0.1694, 0.3212, 0.9664], ["Ge", 0.4533, 0.1232, 0.7234], ["O", 0.5841, 0.2926, 0.802], ["O", 0.1943, 0.0959, 0.6497], ["O", 0.4432, 0.7128, 0.6948], ["Ge", 0.1727, 0.0954, 0.687], ["O", 0.7644, 0.9319, 0.6491], ["O", 0.6742, 0.345, 0.5987], ["O", 0.9857, 0.0578, 0.6927], ["O", 0.9972, 0.5233, 0.9648], ["O", 0.8321, 0.6525, 0.5992], ["O", 0.5175, 0.4756, 0.6967], ["O", 0.5119, 0.0094, 0.9666], ["Ge", 0.2297, 0.7098, 0.8104], ["O", 0.1204, 0.5936, 0.8371], ["O", 0.8398, 0.6688, 0.9671], ["O", 0.5881, 0.0371, 0.8116], ["O", 0.8248, 0.268, 0.7819], ["O", 0.2907, 0.4776, 0.8635], ["Ba", 0.491, 0.2334, 0.6408], ["O", 0.2821, 0.8941, 0.8184], ["Ba", 0.8413, 0.5061, 0.8208], ["Ba", 0.114, 0.8383, 0.8748], ["Ge", 0.1662, 0.1667, 0.9517], ["O", 0.6547, 0.1213, 0.9169], ["O", 0.5007, 0.6563, 0.9172], ["O", 0.9803, 0.4917, 0.5999], ["Ba", 0.484, 0.7803, 0.7489], ["O", 0.3611, 0.1275, 0.6913], ["O", 0.3496, 0.9232, 0.7227], ["O", 0.4405, 0.8719, 0.8623], ["Ge", 0.8477, 0.0307, 0.6179], ["Ge", 0.5417, 0.6413, 0.6826], ["O", 0.9449, 0.9888, 0.8059], ["O", 0.0011, 0.1726, 0.6378], ["O", 0.6642, 0.3131, 0.9656], ["Ge", 0.4546, 0.9895, 0.8373], ["O", 0.0959, 0.9024, 0.6951], ["Ba", 0.5312, 0.6842, 0.841], ["Ba", 0.0847, 0.2664, 0.8243], ["O", 0.6969, 0.8673, 0.6002], ["O", 0.3212, 0.2744, 0.8168], ["Ge", 0.6671, 0.1617, 0.951], ["Ge", 0.9999, 0.6918, 0.758], ["Ba", 0.8931, 0.1122, 0.8969], ["Ge", 0.3713, 0.3744, 0.7216], ["Ge", 0.195, 0.8141, 0.7019], ["O", 0.995, 0.0109, 0.5999], ["Ge", 0.9029, 0.9158, 0.8406], ["Ge", 0.4035, 0.5279, 0.6205], ["Ba", 0.788, 0.5174, 0.7056], ["O", 0.8212, 0.165, 0.9659], ["Ge", 0.6409, 0.1758, 0.7859], ["O", 0.1676, 0.8258, 0.6014], ["Ba", 0.0662, 0.4403, 0.6515], ["O", 0.1678, 0.335, 0.5976], ["O", 0.4957, 0.0228, 0.6014], ["O", 0.6577, 0.8193, 0.9663], ["O", 0.8271, 0.5518, 0.7579], ["O", 0.2173, 0.2696, 0.7011], ["O", 0.1692, 0.179, 0.9167], ["O", 0.1947, 0.7353, 0.6707], ["O", 0.9853, 0.7139, 0.9168], ["O", 0.1558, 0.8218, 0.9657], ["O", 0.1838, 0.6431, 0.894], ["Ba", 0.466, 0.8667, 0.642], ["O", 0.9898, 0.3468, 0.8677], ["O", 0.5031, 0.5038, 0.9664], ["O", 0.8338, 0.5062, 0.648], ["O", 0.3457, 0.6395, 0.6028], ["O", 0.8263, 0.1604, 0.5989], ["O", 0.7448, 0.8627, 0.758], ["O", 0.2966, 0.3769, 0.6415], ["O", 0.581, 0.4492, 0.8499], ["O", 0.5279, 0.6402, 0.6459], ["O", 0.5133, 0.0867, 0.7588], ["O", 0.7541, 0.9154, 0.8551], ["Ge", 0.8099, 0.942, 0.6844], ["O", 0.6529, 0.1366, 0.6567], ["Ge", 0.8259, 0.4951, 0.6129], ["Ge", 0.4781, 0.2952, 0.8309], ["O", 0.5065, 0.49, 0.5984], ["O", 0.3693, 0.6882, 0.7996], ["O", 0.7342, 0.7516, 0.6899], ["O", 0.3323, 0.4791, 0.7423], ["O", 0.4197, 0.2585, 0.7396], ["Ge", 0.5115, 0.6595, 0.9522], ["Ba", 0.4026, 0.8451, 0.9176], ["Ba", 0.4166, 0.3925, 0.8987], ["O", 0.9011, 0.7507, 0.8392], ["O", 0.3199, 0.1662, 0.9659], ["O", 0.0128, 0.0148, 0.9662], ["O", 0.7156, 0.0128, 0.7028], ["O", 0.9009, 0.3287, 0.6933], ["Ge", 0.732, 0.175, 0.6884], ["O", 0.0254, 0.8662, 0.7614], ["Ge", 0.1698, 0.2048, 0.6224], ["O", 0.0517, 0.051, 0.8584], ["Ge", 0.9176, 0.9566, 0.7694], ["Ge", 0.1497, 0.5135, 0.8702], ["Ge", 0.9918, 0.677, 0.9501], ["O", 0.3005, 0.1759, 0.6006], ["O", 0.6316, 0.2267, 0.7106], ["O", 0.0535, 0.1302, 0.7603], ["O", 0.3579, 0.6689, 0.9659]]}, "definitions": "The barrier for holes is the channel's valence edge less the insulator's, and that for electrons is the insulator's conduction edge less the channel's. By our own rule, the glass's valence edge passes over one filled level for every 20 anions, which in oxides usually puts it 0.2 to 0.7 eV under the highest, and with nitrogen can put it further. Its conduction edge passes over up to as many empty levels that are spread over fewer than ten atoms.", "run_times": ["r²SCAN and HSE06 on the channel's crystal (8 atoms): 8 s on 16 vCPUs (Intel Xeon).", "melt, quench and vibrations of the glass with PET-MAD, 6 runs (104 atoms): 1,744 to 1,913 s each on 4 vCPUs (AMD EPYC).", "r²SCAN relaxation of the glass in the DFT code, 6 runs (104 atoms): 133 to 1,072 s each on 16 vCPUs (AMD EPYC, Intel Xeon).", "levels of the glass in the DFT code, once with HSE06 and twice with dielectric-dependent PBE0, 6 runs (104 atoms): 379 to 655 s each on 16 vCPUs (AMD EPYC, Intel Xeon).", "melt and quench of the insulator on the channel with PET-MAD, 10 runs (279 atoms): 696 to 2,069 s each on 16 vCPUs (AMD EPYC, Intel Xeon).", "r²SCAN relaxation of the stack in the DFT code, 10 runs (375 atoms): 301 to 569 s each on 16 vCPUs (AMD EPYC, Intel Xeon)."]}